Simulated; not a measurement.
{"formula": "CaRuB4", "space_group": "Pbam", "property": "Mössbauer parameters", "of": {"nucleus": "99Ru"}, "method": {"name": "r²SCAN", "program": "dft", "known_error": "In our tests its isomer shifts missed 11 measured ones by 0.06 mm/s on average, of a range of 1.9."}, "notes": ["The parameters are for atoms at rest. Velocities are for the γ ray of 89.4 keV. The coupling is eQVzz, for the excited level's tabulated quadrupole moment Q of +231 mb (Stone, IAEA, INDC(NDS)-0833, 2021).", "The isomer shift is against Ru metal, from the density at the nucleus by a straight line that is fitted to the measured shifts of 11 sites. Four of those are complex ions, which we calculated in salts of our own choice. We haven't compared this nucleus's calculated couplings with measured ones.", "Where the asymmetry is near 1, the signs and Vzz's axis say little."], "caution": "Some of these results are doubtful; see the notes after them.", "structure": {"cell": {"a": 5.963, "b": 11.548, "c": 3.523}, "sites": [["Ca", "4g", 0.1285, 0.1506, 0], ["Ru", "4g", 0.1337, 0.4131, 0], ["B", "4h", 0.0249, 0.6914, 0.5], ["B", "4h", 0.1124, 0.5468, 0.5], ["B", "4h", 0.1364, 0.9691, 0.5], ["B", "4h", 0.2152, 0.8156, 0.5]], "relaxed_in": "r²SCAN", "starting_structure": "a calculated one from the Alexandria database"}, "values": {"sites": {"Ru": {"isomer_shift_mm_per_s": -0.17, "quadrupole_coupling_mm_per_s": -0.15, "Vzz_1e21_V_per_m2": -1.99, "asymmetry": 0.92, "Vzz_axis": "at 84° to its shortest bond (to B)"}}}, "ground_state": {"method": "r²SCAN", "program": "dft", "energy_above_hull_meV_per_atom": 27, "magnetic_order": "none"}, "notes_on_the_results": {"notes": ["At Ru, a coarser mesh of k-points changes the quadrupole coupling by 0.01 mm/s.", "By Löwdin's projections, Ru's d orbitals hold 7.00 electrons, and dxy + dx²−y² − (dxz + dyz)/2 − dz² is −0.24, with z along the axis of Vzz. These counts move charge from anions to cations, so they compare only between sites with like neighbours, and to about 0.03 electron. A positive imbalance makes Vzz more positive, but uneven p orbitals, which aren't counted, often outweigh it."]}, "run_times": {"this_property": ["r²SCAN single point with electric field gradients, 2 runs (24 atoms): 9 s (360 k-points) and 17 s (810 k-points) on 16 vCPUs.", "r²SCAN single point (24 atoms, 360 k-points): 29 s on 16 vCPUs (Intel Xeon).", "Together these used 15 vCPU-minutes."]}}